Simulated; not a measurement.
{"formula": "La4SnBiTe2", "space_group": "P2/m", "property": "optical response and colour of a metal", "method": {"name": "r²SCAN+rVV10", "program": "dft", "known_error": "In our tests on 21 metals, its reflectance near 633 nm missed the measured one by 4 percentage points in the median, but by 19 to 28 in copper, TiN and AuAl₂, and in an earlier test by 38 in VN."}, "notes": ["The spectrum is that of independent particles, without local fields or spin–orbit coupling. The free electrons' damping isn't calculated, but taken as 0.1 eV. The transitions between bands are smeared by 0.1 eV, and their lifetimes, which would smooth peaks and dips, are left out.", "A reflectance is a flat surface's at normal incidence, and the colour is that of its mirror reflection in daylight. They and ε are means over polarisations. The film is free-standing and has that mean ε, and the sunlight is AM1.5G. The sphere is far smaller than the wavelength, and a value for a range is a mean over photon energy.", "r²SCAN+rVV10 misplaces the f levels of La, so the transitions from or to them are unreliable.", "The lowest plasmon is taken as the first energy at which ε₁ rises through zero with an ε₂ under 2, or under 5 if that zero is sharp. The strongest peak of energy loss can lie far higher."], "values": {"unscreened_plasma_energy_of_free_electrons_eV": 3.01, "polarisation_of_plasmon_and_onset": "none, as they are those of the mean ε", "lowest_plasmon_eV": 0.78, "interband_onset_eV": null, "width_of_clear_window_above_plasmon_eV": 0.0, "reflectance_percent": {"450 nm": 34, "550 nm": 36, "633 nm": 34, "650 nm": 34}, "permittivity_at_633_nm": {"ε1": 8.5, "ε2": 8.7}, "interband_ε2": {"0.5 eV": 0.98, "0.75 eV": 1.1, "1 eV": 3.9, "1.25 eV": 8.0, "1.5 eV": 8.6, "2 eV": 8.9, "3 eV": 9.0, "5 eV": 8.8}, "colour_CIELAB": {"L*": 66, "a*": -2, "b*": 2, "C*": 3}, "sunlight_absorbed_by_an_opaque_piece_percent": 64, "daylight_through_a_10_nm_film_percent": 40, "width_of_hyperbolic_range_eV": 0.0, "absorption_of_a_small_sphere_in_water_um2_per_um3": {"400 to 700 nm": 13, "700 to 1350 nm": 5.5}, "mean_interband_ε2_from_800_to_2500_nm": 4.6}, "structure": {"cell": {"a": 7.99, "b": 4.636, "c": 8.035, "beta": 109.55}, "sites": [["La", "2m", 0.2431, 0, 0.7526], ["La", "2n", 0.2411, 0.5, 0.2427], ["Sn", "1a", 0, 0, 0], ["Bi", "1f", 0, 0.5, 0.5], ["Te", "1e", 0.5, 0.5, 0], ["Te", "1g", 0.5, 0, 0.5]], "relaxed_in": "r²SCAN+rVV10", "starting_structure": "a calculated one from the Alexandria database"}, "ground_state": {"method": "r²SCAN+rVV10", "program": "dft", "energy_above_hull_meV_per_atom": 7, "magnetic_order": "none"}, "notes_on_the_results": {"notes": ["With the transitions between bands, the lowest plasmon lies at 0.78 eV, where the mean ε₁ rises through zero and ε₂, with the free electrons' part, is 3.1. With such a loss a zero counts only if its width is under a fifth of its energy, and this one's width is 0.13 eV, which depends on the assumed damping.", "Up to 8 eV, the mean ε₂ of the transitions between bands has local peaks of 10 at 2.2 eV and 9.8 at 4.7 eV. It is already over 1 at 0.3 eV, the lowest energy that is looked at, so no onset is given. But it falls under 1 higher up. Counting only energies below 5 eV, it stays there longest from 0.50 eV, and that stretch ends at 0.72 eV. It is over 1 at the plasmon, so no clear window, in which it would stay under 1, opens there.", "At 633 nm, depending on the polarisation, the reflectance runs from 33 to 36%, a contrast of 2 points by the unrounded values.", "Between 0.5 and 5 eV, a small sphere of it in water absorbs with its most prominent peak at 0.72 eV, where its cross-section for each volume is 22 μm² per μm³ and ε is −4.1 + 2.9i for the polarisation that absorbs most. By 5 eV that cross-section has risen further, to 52. The sphere's plasmon needs ε₁ near −3.5 and a small ε₂.", "From 4.89 eV to 5.77 eV, ε₁ is negative for one polarisation and positive for another. But to count as hyperbolic it has to be larger in size than ε₂ in both, and no such range is 0.05 eV wide. Within that stretch it comes nearest at 5.44 eV, where ε is −0.63 + 7.3i nearly perpendicular to the bc plane and 0.62 + 7.7i along b."]}, "run_times": {"this_property": ["r²SCAN+rVV10 single point with independent-particle optics (8 atoms, 240 k-points, 123 empty bands, k·p interpolation between the k-points): 27 min on 16 vCPUs (AMD EPYC)."]}}